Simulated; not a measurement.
{"formula": "FrFeI3", "space_group": "C2/c", "property": "altermagnetism and spin splitting", "method": {"name": "r²SCAN+U+rVV10 (U = 2.5 eV on Fe)", "program": "dft", "known_error": "Its classing of a given order agreed with a second analysis for all 137 antiferromagnets in our tests, so it is as sure as the calculated order and structure."}, "notes": ["These values belong to the calculated collinear order, which may well not be the real one, and another order would have others.", "The values leave out spin–orbit coupling.", "The remaining notes are on the crystal's structure and ground state.", "Nearly all the compounds of Fr from which the hull is built are copies of like elements' compounds, so a missing competing phase is likelier than usual.", "In our tests on five chlorides and bromides, the gap in r²SCAN with a U was up to 1.5 eV too narrow.", "With spin–orbit coupling a gap in r²SCAN+U+rVV10 is usually too narrow, so it needn't be nearer the real one than the gap without.", "r²SCAN+U+rVV10 can choose the wrong magnetic order, or give one to a crystal that really has none.", "With a U, an order of the d orbitals can distort a crystal far more than it really does."], "caution": "The crystal's structure or ground state is in some doubt; see the notes after the results.", "values": {"is_altermagnet": false, "largest_spin_moment_within_a_sphere_μB": 3.64, "best_other_order_less_best_altermagnet_meV_per_magnetic_atom": -2.6}, "structure": {"cell": {"a": 8.128, "b": 14.177, "c": 6.817, "beta": 90.3}, "sites": [["Fr", "4e", 0, 0.3318, 0.25], ["Fe", "4a", 0, 0, 0], ["I", "4e", 0, 0.8366, 0.25], ["I", "8f", 0.2444, 0.0804, 0.2426]], "relaxed_in": "r²SCAN+U+rVV10 (U = 2.5 eV on Fe)", "starting_structure": "a guess, made by putting other elements into another crystal's structure, with its cell estimated from like compounds, by learned potentials and a fit to DFT's volumes"}, "ground_state": {"method": "r²SCAN+U+rVV10", "program": "dft", "energy_above_hull_meV_per_atom": 0, "magnetic_order": "antiferromagnetic"}, "notes_on_the_results": {"notes": ["In the calculated order, spins are opposed in all of the Fe–Fe pairs at 3.41 Å. The real crystal's pattern can be another.", "It isn't an altermagnet, since a translation takes one spin's atoms to the other's, which makes the two spins' bands the same at every k-point. Of the orders that were searched, the best altermagnet lies 2.6 meV per Fe higher. That compares the best order of each sort on the structure and k-points of the search's rougher runs, and so leaves out what each gains by relaxing. The two oppose about the same shares of the near pairs of spins, so a list of orders by those shares may show them as one.", "The remaining notes are on the crystal's structure and ground state.", "The crystal's relaxation began in space group P6_3/mmc with 10 atoms in the primitive cell, and didn't keep that symmetry.", "The ground state's band edges weren't searched for again with spin–orbit coupling, so its gap with that may be too wide."]}}